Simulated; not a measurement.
{"material": "Imm2 Cu₂GeTe₃(010) on Im-3m Ta(100)", "family": "joints between two conductors", "design": {"substrate": "Ta", "film": "Cu2GeTe3", "fit": 1}, "method": "One abrupt interface between two stoichiometric slabs in vacuum, at 0 K, with the film strained to the substrate. Indices are on the axes of each space group's standard setting. Each crystal was relaxed beforehand in r²SCAN+rVV10 in VASP. The learned potential PET-MAD ranked its faces and endings, and with D3 chose the arrangement, and but for magnetic metals and some other magnets set the film's thinning and inner displacements and each slab's far face, which DFT holds as they are. r²SCAN+rVV10 in our DFT code (PAW, 480 eV, dipole correction) relaxed up to 6 Å on each side of the interface, and the same atoms of each slab alone, for up to three pairs of endings. The values are those of the pair with the highest work of separation less the cost of its two cuts, which is the potential's less what the bare slabs gain in DFT.", "check_against_measurements": {"summary": "The works were compared with published values for 30 pairs. The 6 pairs of solid elements, whose values rest on estimated surface energies, were 0.27 J/m² off (root mean square), but the 24 of a metal on a carbide, nitride or boride, mostly measured as liquid drops and then raised by 28% (the median by which the solid metals' calculated surface energies exceed their liquids' measured surface tensions), were 1.3 J/m² too high on average, and their differences hardly beat predicting none (1.15 against 1.26 J/m²). The work functions of 41 faces, nearly all of elements, were 0.31 eV off, and 0.11 eV too low on average. Works between other compounds, and the distance, are unchecked. About a fifth of the library was added after this comparison: most of its magnets, ordered alloys and semimetals, every crystal of over 24 atoms, and those with Pr, Nd or a noble gas.", "properties": {"work of separation": {"bar": "missed, with an error in a change of 1.18 J/m², against a bar of 0.45 and 1.44 for predicting no change", "least_change_taken_as_resolved": "1.45 J/m²"}, "contact potential": {"bar": "missed, with an error in a change of 0.41 eV, against a bar of 0.30 and 0.82 for predicting no change", "least_change_taken_as_resolved": "0.45 eV"}}}, "warnings": ["Nothing tests how far the two crystals would react in time, or whether this interface could be grown. Other faces, endings or oxygen contents can give very different values."], "caution": "Some of these results are doubtful; see the notes after them.", "substrate": {"formula": "Ta", "space_group": "Im-3m", "lattice_lengths_A": [3.294, 3.294, 3.294], "face": "(100)", "cells_in_the_ending": 1, "outer_planes_before_relaxing": "Ta, Ta at 1.6 Å", "bare_work_function_eV": 3.92}, "film": {"formula": "Cu2GeTe3", "space_group": "Imm2", "lattice_lengths_A": [4.28, 12.592, 5.886], "face": "(010)", "cells_in_the_ending": 1, "outer_planes_before_relaxing": "CuTe, GeTe at 2.2 Å", "on_the_relaxed_bare_face": "each element's outermost atom lies at a depth of 0.0 Å for Te, 0.7 Å for Cu and 2.3 Å for Ge", "note": "The lattice lengths are the unstrained crystal's, and the bare levels the strained film's.", "bare_work_function_eV": 4.57}, "fit": "4 cells of Cu₂GeTe₃(010) on 9 of Ta(100), with [101] along [02-1], in 97.7 Å² and 111 atoms; the film is strained by +1.2% and −4.3% in the plane and +1.3% along its normal", "values": {"work_of_separation_J_per_m2": 3.04, "shortest_distance_across_A": 2.57, "contact_potential_eV": 0.65}, "standard_errors": {}, "definitions": {"work_of_separation_J_per_m2": "The energy to part the interface into two relaxed slabs, with the film still strained.", "shortest_distance_across_A": "The shortest distance between an atom of the substrate and one of the film.", "contact_potential_eV": "The film's work function less the substrate's, on the bare faces that join."}, "search": ["the learned potential PET-MAD, with D3's dispersion, relaxed 32 placings, and has a work of separation of 3.18 J/m² for this one", "Cu₂GeTe₃ ends, before relaxing and in one cell of its face, in CuTe, GeTe at 2.2 Å"], "other_endings": [], "bonding": "shortest distance across 2.57 Å (Cu–Ta, the film's atom first); contacts within 1.17 times their covalent radii and 0.7 Å of both atoms' shortest: Cu–Ta 20.5 per nm² at 2.57–3.19 Å, Ge–Ta 2.0 per nm² at 2.74–3.08 Å, Te–Ta 22.5 per nm² at 2.78–3.31 Å", "structure": {"cell_A": [[3.294, 6.588, 0.0], [-13.176, 3.294, 0.0], [0.0, 0.0, 35.84]], "symbols": "Ta Ta Ta Ta Ta Ta Ta Ta Ta Ta Ta Ta Ta Ta Ta Ta Ta Ta Ta Ta Ta Ta Ta Ta Ta Ta Ta Ta Ta Ta Ta Ta Ta Ta Ta Ta Ta Ta Ta Ta Ta Ta Ta Ta Ta Ta Ta Ta Ta Ta Ta Ta Ta Ta Ta Ta Ta Ta Ta Ta Ta Ta Ta Te Cu Ge Te Cu Te Te Cu Ge Te Cu Te Te Cu Ge Te Cu Te Te Cu Ge Te Cu Te Te Cu Ge Te Cu Te Te Cu Ge Te Cu Te Te Cu Ge Te Cu Te Te Cu Ge Te Cu Te", "substrate_atoms": 63, "positions_from_the_learned_potential_A": [[-9.89, 3.29, 6.88], [-8.24, 4.94, 8.32], [-9.88, 3.29, 9.98], [-8.24, 4.94, 11.66], [-9.87, 3.3, 13.29], [-8.24, 4.98, 14.94], [-9.88, 3.28, 16.5], [-9.89, 6.59, 6.88], [-8.24, 8.23, 8.32], [-9.88, 6.59, 9.98], [-8.24, 8.24, 11.66], [-9.9, 6.58, 13.29], [-8.22, 8.22, 14.9], [-9.96, 6.63, 16.48], [-6.59, 3.29, 6.88], [-4.95, 4.94, 8.32], [-6.59, 3.29, 9.98], [-4.94, 4.94, 11.66], [-6.57, 3.32, 13.32], [-4.93, 4.94, 14.96], [-6.55, 3.38, 16.58], [-6.59, 6.59, 6.88], [-4.95, 8.23, 8.32], [-6.59, 6.59, 9.98], [-4.94, 8.24, 11.66], [-6.57, 6.6, 13.3], [-4.88, 8.28, 14.96], [-6.5, 6.68, 16.47], [-3.3, 3.29, 6.88], [-1.65, 4.94, 8.32], [-3.3, 3.29, 9.98], [-1.65, 4.94, 11.66], [-3.3, 3.28, 13.31], [-1.66, 4.94, 14.95], [-3.19, 3.29, 16.67], [-3.3, 6.59, 6.88], [-4.95, 1.64, 8.32], [-3.3, 6.59, 9.98], [-4.94, 1.65, 11.66], [-3.29, 6.6, 13.31], [-4.89, 1.67, 14.95], [-3.25, 6.61, 16.42], [3.29, 6.59, 6.88], [-11.53, 4.94, 8.32], [3.29, 6.59, 9.98], [-11.53, 4.94, 11.66], [3.29, 6.59, 13.3], [-11.57, 4.95, 14.93], [-9.88, 9.74, 16.4], [-0.01, 3.29, 6.88], [1.64, 4.94, 8.32], [-0.0, 3.29, 9.98], [1.65, 4.94, 11.66], [-0.03, 3.28, 13.29], [1.58, 4.89, 14.9], [-0.19, 3.4, 16.69], [-0.01, 6.59, 6.88], [-1.65, 1.64, 8.32], [-0.0, 6.59, 9.98], [-1.65, 1.65, 11.66], [0.0, 6.59, 13.3], [-1.65, 1.62, 15.01], [0.01, 6.47, 16.55], [-3.27, 3.38, 28.96], [2.67, 5.76, 28.27], [-3.16, 2.22, 26.67], [-0.81, 0.99, 26.59], [2.6, 6.17, 24.48], [-3.31, 3.57, 24.43], [-1.04, 1.19, 22.48], [-3.55, 1.96, 22.46], [2.71, 6.56, 20.16], [-1.92, 3.31, 19.21], [-1.44, 1.12, 18.09], [-4.95, 1.57, 18.08], [-7.39, 2.55, 28.96], [-1.45, 4.93, 28.27], [-3.98, 7.98, 26.67], [-1.63, 6.76, 26.59], [-1.51, 5.34, 24.48], [-7.43, 2.74, 24.43], [-1.6, 6.47, 22.07], [-3.84, 7.53, 22.59], [-0.43, 5.46, 19.1], [-7.55, 2.35, 20.43], [-4.92, 8.29, 17.92], [-4.8, 5.13, 18.19], [-8.22, 8.32, 28.96], [-5.57, 4.11, 28.27], [-8.1, 7.16, 26.67], [-5.75, 5.93, 26.59], [-5.63, 4.52, 24.48], [-8.25, 8.51, 24.43], [-5.74, 5.8, 22.3], [-8.0, 6.93, 22.45], [-5.06, 3.52, 21.05], [-8.13, 8.51, 20.41], [-8.22, 8.17, 17.84], [-8.25, 5.12, 18.02], [0.84, 4.2, 28.96], [-9.68, 3.29, 28.27], [0.96, 3.04, 26.67], [-9.87, 5.11, 26.59], [-9.75, 3.7, 24.48], [0.81, 4.39, 24.43], [-9.87, 5.25, 22.59], [0.91, 2.73, 22.54], [-9.68, 3.97, 20.34], [1.47, 4.25, 20.46], [1.76, 5.02, 17.92], [-11.68, 4.9, 17.98]], "relaxed_positions_A": [[-9.89, 3.29, 6.88], [-8.24, 4.94, 8.32], [-9.88, 3.29, 9.98], [-8.24, 4.94, 11.66], [-9.87, 3.3, 13.32], [-8.22, 4.97, 14.95], [-9.88, 3.27, 16.51], [-9.89, 6.59, 6.88], [-8.24, 8.23, 8.32], [-9.88, 6.59, 9.98], [-8.24, 8.24, 11.66], [-9.89, 6.58, 13.32], [-8.21, 8.22, 14.94], [-9.97, 6.62, 16.47], [-6.59, 3.29, 6.88], [-4.95, 4.94, 8.32], [-6.59, 3.29, 9.98], [-4.94, 4.94, 11.66], [-6.57, 3.32, 13.34], [-4.91, 4.96, 14.97], [-6.52, 3.4, 16.59], [-6.59, 6.59, 6.88], [-4.95, 8.23, 8.32], [-6.59, 6.59, 9.98], [-4.94, 8.24, 11.66], [-6.57, 6.6, 13.33], [-4.89, 8.29, 14.98], [-6.49, 6.69, 16.5], [-3.3, 3.29, 6.88], [-1.65, 4.94, 8.32], [-3.3, 3.29, 9.98], [-1.65, 4.94, 11.66], [-3.29, 3.28, 13.34], [-1.66, 4.94, 14.97], [-3.19, 3.3, 16.7], [-3.3, 6.59, 6.88], [-4.95, 1.64, 8.32], [-3.3, 6.59, 9.98], [-4.94, 1.65, 11.66], [-3.29, 6.61, 13.34], [-4.9, 1.68, 14.98], [-3.25, 6.62, 16.45], [3.29, 6.59, 6.88], [-11.53, 4.94, 8.32], [3.29, 6.59, 9.98], [-11.53, 4.94, 11.66], [3.29, 6.59, 13.34], [-11.57, 4.95, 14.94], [-9.87, 9.74, 16.42], [-0.01, 3.29, 6.88], [1.64, 4.94, 8.32], [-0.0, 3.29, 9.98], [1.65, 4.94, 11.66], [-0.02, 3.29, 13.32], [1.59, 4.91, 14.94], [-0.21, 3.41, 16.72], [-0.01, 6.59, 6.88], [-1.65, 1.64, 8.32], [-0.0, 6.59, 9.98], [-1.65, 1.65, 11.66], [0.01, 6.6, 13.34], [-1.66, 1.63, 15.04], [-0.01, 6.48, 16.59], [-3.34, 3.37, 29.12], [2.6, 5.75, 28.43], [-3.23, 2.22, 26.83], [-0.88, 0.99, 26.75], [2.54, 6.16, 24.64], [-3.38, 3.56, 24.59], [-1.08, 1.18, 22.63], [-3.61, 1.92, 22.63], [2.69, 6.57, 20.3], [-1.92, 3.29, 19.25], [-1.43, 1.07, 18.17], [-4.98, 1.58, 18.16], [-7.46, 2.55, 29.12], [-1.52, 4.93, 28.43], [-4.05, 7.98, 26.83], [-1.7, 6.75, 26.75], [-1.58, 5.34, 24.64], [-7.5, 2.74, 24.59], [-1.71, 6.45, 22.3], [-3.95, 7.52, 22.78], [-0.37, 5.38, 19.08], [-7.62, 2.28, 20.59], [-4.9, 8.31, 18.02], [-4.79, 5.15, 18.27], [-8.28, 8.31, 29.12], [-5.64, 4.11, 28.43], [-8.17, 7.16, 26.83], [-5.82, 5.93, 26.75], [-5.7, 4.52, 24.64], [-8.32, 8.5, 24.59], [-5.8, 5.73, 22.43], [-8.06, 6.92, 22.59], [-5.15, 3.38, 21.21], [-8.13, 8.49, 20.53], [-8.25, 8.16, 17.95], [-8.26, 5.11, 18.05], [0.77, 4.2, 29.12], [-9.75, 3.28, 28.43], [0.89, 3.04, 26.83], [-9.94, 5.11, 26.75], [-9.82, 3.69, 24.64], [0.74, 4.39, 24.59], [-9.92, 5.22, 22.73], [0.86, 2.77, 22.67], [-9.69, 3.98, 20.46], [1.47, 4.25, 20.6], [1.82, 5.01, 17.99], [-11.68, 4.91, 18.03]], "largest_force_eV_per_A": 0.045}, "notes_on_the_results": {"warnings": ["The joined cell has rearranged, moving an atom of Te in Cu₂GeTe₃ by 2.5 Å, and another search could end elsewhere.", "The crystals have begun to react or mix, and the values include that. These atoms have lost at least half of their shortest bonds to their own crystal, and are bonded to the other: 2 Te of Cu₂GeTe₃ (from Ge to Ta), 1 Te of Cu₂GeTe₃ (from Cu to Ta) and 1 Cu of Cu₂GeTe₃ (from Te to Ta).", "In the joined cell, through much of the slab of Cu₂GeTe₃, some distances between neighbours have changed by about 0.6 Å beyond any strain, so it may no longer have the structure that is named."]}, "run_times": ["structure search with the learned potential PET-MAD and D3 (111 atoms): 237 s on 16 vCPUs (AMD EPYC).", "r²SCAN+rVV10 relaxation of a slab in our DFT code, 3 runs (48 to 111 atoms): 25 to 223 s each on 16 vCPUs (AMD EPYC).", "r²SCAN+rVV10 single point of a slab in our DFT code (111 atoms): 301 s on 60 vCPUs (Intel Xeon).", "r²SCAN+rVV10 single point of a slab in our DFT code, 2 runs (48 to 63 atoms): 36 to 98 s each on 16 vCPUs (AMD EPYC)."]}